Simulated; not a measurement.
{"formula": "Cs2WO4", "space_group": "Pnma", "property": "phonon spectrum", "method": {"name": "harmonic phonons by finite displacements in r²SCAN", "program": "The DFT code for the forces and phonopy 4.13 for the interpolation, with our own scripts for the force constants and sums", "known_error": "In our tests of r²SCAN on insulators without moments, the highest optical frequency at Γ, without any longitudinal shift, was typically 1.3% from the measured one (91 crystals) and the entropy at 298 K 1.2% (62), with nine in ten within about 6 and 4%, but one soft polar mode was 30% too low."}, "notes": ["The force constants are from frozen waves at 8 distinct wavevectors, on a superlattice that is at least 13 Å across.", "The LO–TO splitting is from Born charges and ε∞ found by perturbation theory with r²SCAN.", "The optical frequencies at Γ are without the shift of the longitudinal modes.", "The sums over the modes are given whether or not the crystal survives to each temperature, and leave out anharmonicity and thermal expansion.", "An instability between the calculated wavevectors could be missed, as could a weak one to a uniform strain.", "The Debye temperature is that of a Debye spectrum with the same mean frequency, and can lie far from the usual one, which rests on the sound waves.", "The dispersion's lines are in the reciprocal axes of the conventional cell, and run from Γ up to the wave that doubles the primitive cell. A point with * is interpolated, which is least sure for the lowest branches, and can make a real mode imaginary. At ζ = 0 the longitudinal modes have their shift for that direction.", "Wavevectors q are in the reciprocal axes of the conventional cell.", "The values leave out spin–orbit coupling.", "The remaining notes are on the crystal's structure and ground state.", "In a wide-gap oxide of Ti, V, Nb, Ta, Mo or W, the gap in r²SCAN is typically 0 to 15% below the measured edge of absorption, by our tests."], "caution": "Some of these results are doubtful; see the notes after them.", "structure": {"cell": {"a": 8.555, "b": 6.575, "c": 11.686}, "sites": [["Cs", "4c", 0.0084, 0.25, 0.208], ["Cs", "4c", 0.3298, 0.25, 0.9163], ["W", "4c", 0.2767, 0.25, 0.5784], ["O", "4c", 0.2056, 0.25, 0.4348], ["O", "4c", 0.4845, 0.25, 0.5792], ["O", "8d", 0.2056, 0.0281, 0.6489]], "relaxed_in": "r²SCAN", "starting_structure": "a calculated one from the Materials Project"}, "values": {"has_imaginary_modes": null, "highest_frequency_cm-1": 939, "optical_frequencies_at_gamma_cm-1": [14, 22, 28, 31, 34, 38, 39, 39, 41, 43, 45, 45, 45, 48, 50, 50, 55, 57, 58, 61, 62, 64, 64, 65, 68, 69, 71, 72, 74, 75, 77, 78, 79, 83, 83, 84, 85, 85, 87, 95, 96, 96, 96, 98, 101, 294, 294, 296, 300, 303, 304, 306, 310, 312, 313, 313, 314, 315, 318, 319, 320, 322, 324, 332, 332, 825, 828, 828, 828, 830, 830, 830, 836, 842, 846, 854, 871, 938, 938, 938, 938], "highest_longitudinal_frequency_at_gamma_cm-1": 939, "frequencies_at_zone_boundary_cm-1": {"q = (0, 0, 1/2)": [6, 6, 19, 19, 34, 34, 35, 35, 35, 35, 37, 37, 46, 46, 47, 47, 52, 52, 53, 53, 56, 56, 58, 58, 63, 63, 65, 65, 69, 69, 72, 72, 79, 79, 82, 82, 83, 83, 86, 86, 90, 90, 97, 97, 99, 99, 103, 103, 294, 294, 302, 302, 305, 305, 308, 308, 313, 313, 314, 314, 317, 317, 318, 318, 325, 325, 331, 331, 827, 827, 828, 828, 830, 830, 840, 840, 850, 850, 873, 873, 938, 938, 938, 938], "q = (0, 1/2, 1/2)": [17, 17, 30, 30, 32, 32, 37, 37, 38, 38, 40, 40, 49, 49, 50, 50, 52, 52, 53, 53, 58, 58, 62, 62, 63, 63, 66, 66, 70, 70, 77, 77, 78, 78, 82, 82, 85, 85, 86, 86, 96, 96, 99, 99, 99, 99, 103, 103, 291, 291, 298, 298, 306, 306, 309, 309, 311, 311, 312, 312, 319, 319, 323, 323, 331, 331, 332, 332, 825, 825, 826, 826, 835, 835, 843, 843, 843, 843, 876, 876, 938, 938, 938, 938], "q = (1/2, 0, 0)": [19, 19, 25, 25, 27, 27, 38, 38, 39, 39, 41, 41, 44, 44, 50, 50, 54, 54, 54, 54, 58, 58, 63, 63, 67, 67, 69, 69, 69, 69, 71, 71, 74, 74, 75, 75, 82, 82, 86, 86, 86, 86, 99, 99, 100, 100, 103, 103, 294, 294, 297, 297, 303, 303, 307, 307, 315, 315, 316, 316, 317, 317, 320, 320, 325, 325, 325, 325, 826, 826, 829, 829, 829, 829, 839, 839, 859, 859, 871, 871, 938, 938, 939, 939], "q = (0, 1/2, 0)": [19, 19, 25, 25, 34, 34, 39, 39, 40, 40, 44, 44, 47, 47, 49, 49, 49, 49, 54, 54, 57, 57, 61, 61, 64, 64, 65, 65, 70, 70, 77, 77, 78, 78, 83, 83, 84, 84, 85, 85, 95, 95, 98, 98, 102, 102, 103, 103, 291, 291, 298, 298, 305, 305, 310, 310, 311, 311, 314, 314, 318, 318, 324, 324, 330, 330, 332, 332, 826, 826, 826, 826, 837, 837, 838, 838, 846, 846, 875, 875, 938, 938, 938, 938], "q = (1/2, 0, 1/2)": [25, 25, 27, 27, 31, 31, 31, 31, 36, 36, 44, 44, 48, 48, 48, 48, 55, 55, 59, 59, 60, 60, 63, 63, 65, 65, 67, 67, 69, 69, 70, 70, 74, 74, 74, 74, 84, 84, 86, 86, 86, 86, 98, 98, 99, 99, 102, 102, 294, 294, 299, 299, 302, 302, 307, 307, 315, 315, 316, 316, 316, 316, 318, 318, 324, 324, 325, 325, 829, 829, 829, 829, 829, 829, 836, 836, 860, 860, 869, 869, 938, 938, 939, 939], "q = (1/2, 1/2, 1/2)": [34, 34, 34, 34, 38, 38, 38, 38, 45, 45, 45, 45, 49, 49, 49, 49, 54, 54, 54, 54, 61, 61, 61, 61, 66, 66, 66, 66, 71, 71, 71, 71, 81, 81, 81, 81, 84, 84, 84, 84, 96, 96, 96, 96, 102, 102, 102, 102, 295, 295, 295, 295, 307, 307, 307, 307, 313, 313, 313, 313, 320, 320, 320, 320, 326, 326, 326, 326, 826, 826, 826, 826, 840, 840, 840, 840, 861, 861, 861, 861, 938, 938, 938, 938], "q = (1/2, 1/2, 0)": [36, 36, 36, 36, 38, 38, 38, 38, 44, 44, 44, 44, 50, 50, 50, 50, 57, 57, 57, 57, 60, 60, 60, 60, 64, 64, 64, 64, 71, 71, 71, 71, 78, 78, 78, 78, 84, 84, 84, 84, 96, 96, 96, 96, 103, 103, 103, 103, 295, 295, 295, 295, 308, 308, 308, 308, 313, 313, 313, 313, 320, 320, 320, 320, 325, 325, 325, 325, 826, 826, 826, 826, 842, 842, 842, 842, 859, 859, 859, 859, 938, 938, 938, 938]}, "dispersion_cm-1": {"(ζ, 0, 0)": {"ζ = 0": [0, 0, 0, 14, 22, 28, 31, 34, 38, 39, 39, 41, 43, 45, 45, 45, 48, 50, 50, 55, 57, 58, 62, 62, 64, 65, 65, 68, 69, 71, 72, 74, 75, 77, 78, 79, 83, 83, 85, 85, 87, 93, 95, 96, 96, 98, 101, 116, 294, 294, 296, 300, 304, 304, 306, 310, 313, 313, 314, 315, 317, 318, 319, 320, 322, 331, 332, 332, 825, 828, 828, 828, 830, 830, 830, 842, 846, 854, 871, 884, 938, 938, 938, 939], "ζ = 1/4*": [12, 14, 16, 26, 27, 27, 32, 37, 38, 39, 40, 41, 43, 44, 48, 48, 49, 51, 52, 56, 57, 60, 61, 63, 66, 67, 67, 68, 69, 69, 71, 73, 73, 74, 76, 79, 83, 84, 84, 85, 87, 90, 96, 97, 99, 101, 101, 111, 294, 294, 296, 300, 302, 304, 307, 309, 314, 315, 315, 315, 317, 318, 318, 320, 321, 327, 330, 330, 825, 827, 828, 829, 829, 830, 833, 842, 852, 858, 867, 881, 938, 938, 939, 939], "ζ = 1/2": [19, 19, 25, 25, 27, 27, 38, 38, 39, 39, 41, 41, 44, 44, 50, 50, 54, 54, 54, 54, 58, 58, 63, 63, 67, 67, 69, 69, 69, 69, 71, 71, 74, 74, 75, 75, 82, 82, 86, 86, 86, 86, 99, 99, 100, 100, 103, 103, 294, 294, 297, 297, 303, 303, 307, 307, 315, 315, 316, 316, 317, 317, 320, 320, 325, 325, 325, 325, 826, 826, 829, 829, 829, 829, 839, 839, 859, 859, 871, 871, 938, 938, 939, 939]}, "(0, ζ, 0)": {"ζ = 0": [0, 0, 0, 14, 22, 28, 31, 34, 38, 39, 41, 43, 43, 45, 45, 45, 48, 50, 50, 56, 57, 58, 61, 62, 64, 65, 65, 68, 71, 72, 74, 75, 77, 78, 79, 81, 83, 83, 84, 85, 85, 95, 96, 96, 96, 98, 101, 107, 294, 296, 300, 303, 304, 304, 306, 310, 312, 313, 313, 315, 316, 318, 319, 320, 322, 324, 332, 332, 825, 828, 828, 830, 830, 830, 836, 842, 846, 854, 871, 877, 938, 938, 938, 938], "ζ = 1/4*": [10, 16, 17, 25, 29, 33, 33, 37, 40, 42, 43, 44, 45, 47, 47, 48, 50, 51, 55, 55, 57, 59, 60, 61, 62, 63, 64, 66, 68, 73, 73, 75, 76, 80, 82, 82, 82, 83, 84, 89, 91, 95, 95, 96, 100, 101, 104, 104, 292, 294, 299, 301, 304, 307, 309, 310, 311, 312, 313, 314, 316, 317, 320, 324, 325, 327, 331, 332, 825, 826, 827, 828, 833, 835, 838, 840, 846, 850, 871, 877, 938, 938, 938, 938], "ζ = 1/2": [19, 19, 25, 25, 34, 34, 39, 39, 40, 40, 44, 44, 47, 47, 49, 49, 49, 49, 54, 54, 57, 57, 61, 61, 64, 64, 65, 65, 70, 70, 77, 77, 78, 78, 83, 83, 84, 84, 85, 85, 95, 95, 98, 98, 102, 102, 103, 103, 291, 291, 298, 298, 305, 305, 310, 310, 311, 311, 314, 314, 318, 318, 324, 324, 330, 330, 332, 332, 826, 826, 826, 826, 837, 837, 838, 838, 846, 846, 875, 875, 938, 938, 938, 938]}, "(0, 0, ζ)": {"ζ = 0": [0, 0, 0, 14, 22, 28, 31, 34, 38, 39, 39, 41, 43, 45, 45, 45, 48, 50, 55, 55, 57, 58, 61, 62, 64, 65, 65, 68, 69, 71, 74, 75, 77, 78, 78, 82, 83, 84, 85, 85, 87, 90, 96, 96, 96, 98, 101, 110, 294, 294, 300, 303, 304, 306, 307, 310, 312, 313, 313, 314, 315, 318, 319, 320, 322, 324, 332, 333, 825, 828, 828, 830, 830, 830, 836, 842, 845, 854, 871, 873, 938, 938, 938, 938], "ζ = 1/4*": [3, 10, 11, 18, 22, 31, 32, 34, 37, 38, 42, 43, 43, 44, 46, 46, 49, 50, 55, 56, 58, 58, 59, 61, 61, 65, 65, 67, 68, 70, 73, 74, 78, 79, 81, 82, 83, 83, 85, 87, 88, 90, 96, 97, 97, 99, 101, 108, 294, 294, 301, 303, 304, 306, 307, 309, 312, 313, 313, 314, 316, 318, 318, 319, 324, 324, 331, 332, 825, 828, 828, 829, 830, 830, 838, 841, 847, 853, 872, 873, 938, 938, 938, 938], "ζ = 1/2": [6, 6, 19, 19, 34, 34, 35, 35, 35, 35, 37, 37, 46, 46, 47, 47, 52, 52, 53, 53, 56, 56, 58, 58, 63, 63, 65, 65, 69, 69, 72, 72, 79, 79, 82, 82, 83, 83, 86, 86, 90, 90, 97, 97, 99, 99, 103, 103, 294, 294, 302, 302, 305, 305, 308, 308, 313, 313, 314, 314, 317, 317, 318, 318, 325, 325, 331, 331, 827, 827, 828, 828, 830, 830, 840, 840, 850, 850, 873, 873, 938, 938, 938, 938]}}, "density_of_states": {"bin_width_cm-1": 50, "percent_of_modes": [19, 35, 4, 0, 0, 4, 20, 0, 0, 0, 0, 0, 0, 0, 0, 0, 10, 4, 5]}, "mean_frequency_cm-1": 275, "mean_frequency_by_element_cm-1": {"Cs": 59, "W": 184, "O": 406}, "debye_temperature_of_the_mean_frequency_K": 528, "widest_gap_cm-1": 492, "branch_groups": [{"branches": 48, "range_cm-1": [0, 116], "kinetic_energy_percent": {"Cs": 50, "O": 31, "W": 19}}, {"branches": 20, "range_cm-1": [291, 333], "kinetic_energy_percent": {"O": 92}}, {"branches": 12, "range_cm-1": [825, 884], "kinetic_energy_percent": {"O": 88, "W": 12}}, {"branches": 4, "range_cm-1": [938, 939], "kinetic_energy_percent": {"O": 100}}], "zero_point_energy_meV_per_atom": 51.2, "vibrational_free_energy_meV_per_atom": {"50 K": 49, "100 K": 42, "200 K": 18, "298 K": -16, "600 K": -158, "1000 K": -401}, "vibrational_entropy_J_per_K_mol_atoms": {"50 K": 8.9, "100 K": 17.7, "200 K": 29.1, "298 K": 36.9, "600 K": 52.2, "1000 K": 64.4}, "isochoric_heat_capacity_J_per_K_mol_atoms": {"50 K": 10.8, "100 K": 14.6, "200 K": 18.3, "298 K": 20.4, "600 K": 23.2, "1000 K": 24.3}, "isochoric_specific_heat_at_298_K_J_per_g_K": 0.278, "mean_on_site_force_constant_N_per_m": {"Cs": 31, "W": 1073, "O": 254}, "rms_displacement_along_one_axis_at_298_K_Å": null, "rms_displacement_along_one_axis_at_0_K_Å": null, "rms_displacement_by_axis_at_298_K_Å": null}, "ground_state": {"method": "r²SCAN", "program": "dft", "energy_above_hull_meV_per_atom": 0, "magnetic_order": "none"}, "notes_on_the_results": {"notes": ["The mode of 6 cm⁻¹ at q = (0, 0, 1/2) is within the calculation's noise of zero, and so might be imaginary.", "The zone's boundary is listed only where a wave doubles the cell. The softest mode there has 47% of its kinetic energy on Cs, 32% on W and 21% on O, and moves the atoms mostly along b. O moves furthest.", "A mode at Γ or on the zone's boundary is too soft, beside the calculation's noise, to be sure of its frequency or that it's real, so the displacements are unsettled and may be far off, and the sums at 50 to 200 K are less sure than the rest."]}, "run_times": {"this_property": ["r²SCAN single point (28 atoms, 32 k-points): 49 s on 4 vCPUs (AMD EPYC).", "r²SCAN single point, 109 runs: from 12 s (28 atoms, 32 k-points) to 90 s (56 atoms, 16 k-points) on 16 vCPUs (AMD EPYC), summing to 53 min.", "r²SCAN DFPT permittivity and Born charges with their ground state (28 atoms, 18 k-points, further k-points of its own for the field's response): 29 s on 16 vCPUs (AMD EPYC).", "phonopy, phonon spectrum and thermal properties from given force constants (28 atoms): 8 s on 4 vCPUs (Intel Xeon).", "phonopy, phonon density of states from given force constants (28 atoms): 2 s on 4 vCPUs (Intel Xeon).", "phonopy, phonon dispersion from given force constants (28 atoms): 2 s on 4 vCPUs (Intel Xeon).", "Together these used 14 vCPU-hours."]}}